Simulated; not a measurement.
{"subject": "A step of wet etching: the Si–O bond of Si(OSiH₃)₂F–OSiH₃, attacked in water by H₂PO₄⁻, with 3 further water molecules", "context": "The cluster is a free molecule that stands for one site of SiO₂, with no lattice to hold it. The etchant is met in hot phosphoric acid. Clusters and etchants are crossed systematically, so this needn't be a workable etch, and one step's rate isn't a film's etch rate.", "cluster_smiles": "F[Si:1](O[SiH3])(O[SiH3])[O:2][SiH3]", "etchant_smiles": "[O-:3]P(O)(O)=O", "numbered_atoms": "1 is the centre, 2 leaves it, and 3 or an atom like it attacks. Protons on N, O, S and halogens are free to move, so the names are of the starting forms.", "total_charge": -1, "method": {"search": "A learned potential (OrbMol-v2), with a correction for the solvent that we fitted to DFT, searched at random for the complexes, intermediates and saddles, with protons passing directly or by way of the other molecules. It kept only paths on which the named etchant breaks the named bond, though a water may bind the centre too, and which leave the cluster's other bonds whole. So an attack by another of the molecules, on another bond or on a capping group may be faster. Most of that search ran on a quicker network that we taught to copy the potential, which then refined the lowest. All structures are closed shells, so no path by way of radicals, or of the solid's own electrons and holes, was searched.", "structures_and_vibrations": "B3LYP-D4 in PySCF, in a C-PCM continuum of water with SMD's radii (but at least 2 Å for metals), then converged the lowest candidates, followed each saddle downhill to both its ends by relaxations in short steps, and gave the vibrations, by differences of its forces. Its basis is def2-SVP on H to F, and def2-TZVP on heavier atoms without the main groups' f functions, with diffuse functions on N, chalcogens and halogens. Every structure, vibration and energy here is from DFT or beyond. ", "energies": "Final energies are single points by PySCF, in the def2-TZVPD basis with density fitting, in SMD's continuum of water at 25 °C, with SMD18's radii for Br and I and at least 2 Å for each metal. Elements past Kr have def2's scalar-relativistic core potentials, and there is no other relativity, no spin–orbit coupling and no counterpoise correction. The second continuum is C-PCM, with 1.2 times the van der Waals radii (1.32 Å for H, and at least 2.4 Å for metals) and no surface tensions. The values in a vacuum are on the same structures. There most ions with two or more negative charges don't bind their last electrons, which only the basis holds in. CCSD(T) is a composite estimate of its basis limit in a vacuum, with ωB97M-V's solvation energy added: Hartree–Fock in quadruple zeta, MP2's correlation extrapolated from triple and quadruple zeta (both by PySCF), and Psi4's DLPNO-CCSD(T) less its local MP2 in triple zeta, with its normal cut-offs, but for a tight one on pairs and looser ones on triples. The bases are jun-cc-pV(n+d)Z for H, B to F and Al to Cl, cc-pwCVnZ for the d block, and aug-cc-pwCVnZ less its highest diffuse shell for the heavier p block, with core potentials from Cu on. The d block's outer cores and the heavier p block's d shells are correlated, and other cores are frozen. On 14 small reactions of ours, the local approximation was 0.014 eV (0.6% of their mean size) from canonical CCSD(T) on average, and at most 0.04 eV (3%), and bound every complex a little too weakly.", "charges_and_bond_orders": "Charges, Wiberg's bond orders (both in intrinsic atomic orbitals) and frontier levels are ωB97M-V's in SMD. Atoms are numbered by their lines in that point's own structure, and angles are in degrees.", "free_energies": "A free energy adds to each method's energy the zero-point and thermal terms of a rigid rotor and harmonic oscillator, with Grimme's free-rotor entropy for soft modes, at 1 mol/L. Each state is the lowest arrangement that was found for it, with no symmetry number or entropy of conformers, so values are for one bond. Changes of conformer and of hydrogen bonds, the moves of protons away from an intermediate's centre or within the reactants' and products' complexes, and a metal's uptake of water are all taken to be fast.", "barriers_and_rates": "The barrier is the largest rise in free energy along the path, from the separate reactants, their complex, or any intermediate that is reached before that rise's top. B3LYP-D4, with estimated thermal terms, judges which minima off the path are so reached. But where such a minimum seemed deep enough to raise the barrier, and its way in lay within about 30 kJ/mol of that top, ωB97M-V at 25 °C settles it for all methods. Every method's barrier is along the path that is lowest by ωB97M-V, which needn't be its own lowest. Rates are Eyring's, with no tunnelling or recrossing. The continuum is that of pure water at 25 °C at every temperature, which is a rough stand-in for a hot or concentrated bath, and its own entropy is counted in the energy. Bringing molecules together costs a gas's entropy here, so a barrier from the separate reactants probably grows too fast with temperature, by roughly 15 kJ/mol in 100 K, and these rates give no reliable activation energy."}, "known_errors": "These calculations missed their check against measurements, in every method. On 31 measured rates of molecules in water, ωB97M-V's barriers are 13 kJ/mol (17%) off on average, which is over a hundredfold in rate. It orders 49 of 53 clearly different pairs of molecules' rates rightly, but its differences are about as far off as the measured ones are large. Against 19 etch rates of Si, Ge and their compounds, each taken as one site's barrier, it's 27 kJ/mol (30%) off, and orders only 16 of 21 clear pairs rightly, so it doesn't predict selectivities. Its 22 activation energies are 30 kJ/mol (51%) too low on average. No molecule tested an oxidation, fluoride's attack on Si, or any bond of Si or Ge but Si–O, and nothing tested HfO₂, ZrO₂, a low-k film or any III–V compound but AlN. For Si–O bonds, ωB97M-V's barriers are 13 kJ/mol (19%) too high on average for four methylsiloxanes with H₃O⁺ and OH⁻, but 30 (30%) too low against six etch rates of silica. In our own tests, three new searches in place of the one, with an earlier and less thorough way of following them up, moved 102 barriers by 4 kJ/mol (6%) on average, 13 of them by over 10, and by at most 26. Converging and vibrating the structures again in a triple-zeta basis on every atom moved 21 smaller cases' barriers by 1.2 kJ/mol (1.4%) on average, and by at most 4. The forces leave out the grid's response. Adding it, on a finer grid, moved 34 structures' free energies by 0.3 kJ/mol on average (0.4% of a typical barrier), and by at most 3.", "separate_reactants": {"about": "The zero of every level is the cluster alone at 1 mol/L, and the etchant together with its waters at 1 mol/L, each in the continuum.", "cluster": {"centre": "Si2", "centre's_charge": 2.02, "centre's_neighbours": [{"atoms": "Si2–O7", "group": "O(Si), which leaves", "length_ang": 1.605, "bond_order": 0.75, "charge": -1.02, "hydrogen_bonds_accepted": 0}, {"atoms": "Si2–F1", "group": "F", "length_ang": 1.605, "bond_order": 0.63, "charge": -0.58, "hydrogen_bonds_accepted": 0, "angle_from_the_leaving_atom": 107}, {"atoms": "Si2–O3", "group": "O(Si)", "length_ang": 1.606, "bond_order": 0.75, "charge": -1.02, "hydrogen_bonds_accepted": 0, "angle_from_the_leaving_atom": 112}, {"atoms": "Si2–O5", "group": "O(Si)", "length_ang": 1.606, "bond_order": 0.75, "charge": -1.02, "hydrogen_bonds_accepted": 0, "angle_from_the_leaving_atom": 112}], "highest_filled_eV": -11.24, "lowest_empty_eV": 0.705}, "etchant_with_its_waters": {"molecules": "H₂PO₄⁻ + 3 H₂O", "highest_filled_eV": -10.132}}, "mechanism": "associative: the centre takes a new group, and the bond breaks afterwards", "lowest_path_found": [{"point": "the reactants' complex", "molecules": "Si₄H₉O₃F + H₂PO₄⁻ + 3 H₂O", "free_energy_at_25_C_kJ_per_mol": {"ωB97M-V": 31.5, "PBE0-D3(BJ)": 34.8, "r²SCAN-D4": 30.6, "LC-ωPBE-D3(BJ)": 32.6, "ωB97M-V in C-PCM": 36.8}, "energy_without_thermal_terms_by_ωB97M-V_kJ_per_mol": -38.4, "centre": "Si2", "centre's_charge": 2.0, "centre's_neighbours": [{"atoms": "Si2–O7", "group": "O(Si), which leaves", "length_ang": 1.62, "bond_order": 0.73, "charge": -1.01, "hydrogen_bonds_accepted": 1}, {"atoms": "Si2–F1", "group": "F", "length_ang": 1.611, "bond_order": 0.62, "charge": -0.58, "hydrogen_bonds_accepted": 0, "angle_from_the_leaving_atom": 106}, {"atoms": "Si2–O3", "group": "O(Si)", "length_ang": 1.599, "bond_order": 0.77, "charge": -1.01, "hydrogen_bonds_accepted": 0, "angle_from_the_leaving_atom": 110}, {"atoms": "Si2–O5", "group": "O(Si)", "length_ang": 1.601, "bond_order": 0.76, "charge": -1.01, "hydrogen_bonds_accepted": 0, "angle_from_the_leaving_atom": 112}]}, {"point": "saddle 1", "what": "Between the two ends of its descents, Si2–O13 forms.", "unstable_mode_per_cm": "99i", "that_mode_mostly_changes": ["Si2–O13"], "free_energy_at_25_C_kJ_per_mol": {"ωB97M-V": 30.7, "PBE0-D3(BJ)": 37.4, "r²SCAN-D4": 34.7, "LC-ωPBE-D3(BJ)": 31.0, "ωB97M-V in C-PCM": 32.2}, "energy_without_thermal_terms_by_ωB97M-V_kJ_per_mol": -42.9, "note": "By ωB97M-V, with the thermal terms, it lies under a neighbouring minimum, and so is no barrier from that side.", "centre": "Si2", "centre's_charge": 1.95, "centre's_neighbours": [{"atoms": "Si2–O7", "group": "O(Si), which leaves", "length_ang": 1.62, "bond_order": 0.75, "charge": -1.01, "hydrogen_bonds_accepted": 0}, {"atoms": "Si2–F1", "group": "F", "length_ang": 1.646, "bond_order": 0.57, "charge": -0.61, "hydrogen_bonds_accepted": 0, "angle_from_the_leaving_atom": 98}, {"atoms": "Si2–O3", "group": "O(Si)", "length_ang": 1.636, "bond_order": 0.69, "charge": -1.0, "hydrogen_bonds_accepted": 1, "angle_from_the_leaving_atom": 116}, {"atoms": "Si2–O5", "group": "O(Si)", "length_ang": 1.622, "bond_order": 0.74, "charge": -1.01, "hydrogen_bonds_accepted": 0, "angle_from_the_leaving_atom": 120}, {"atoms": "Si2–O13", "group": "O(P)", "length_ang": 2.32, "bond_order": 0.18, "charge": -1.01, "hydrogen_bonds_accepted": 0, "angle_from_the_leaving_atom": 81}]}, {"point": "intermediate 1", "what": "an adduct", "molecules": "Si₄H₁₁PO₇F⁻ + 3 H₂O", "free_energy_at_25_C_kJ_per_mol": {"ωB97M-V": 17.3, "PBE0-D3(BJ)": 22.2, "r²SCAN-D4": 16.5, "LC-ωPBE-D3(BJ)": 16.5, "ωB97M-V in C-PCM": 19.2}, "energy_without_thermal_terms_by_ωB97M-V_kJ_per_mol": -56.8, "centre": "Si2", "centre's_charge": 1.9, "centre's_neighbours": [{"atoms": "Si2–O7", "group": "O(Si), which leaves", "length_ang": 1.679, "bond_order": 0.65, "charge": -0.99, "hydrogen_bonds_accepted": 1}, {"atoms": "Si2–F1", "group": "F", "length_ang": 1.739, "bond_order": 0.47, "charge": -0.63, "hydrogen_bonds_accepted": 0, "angle_from_the_leaving_atom": 89}, {"atoms": "Si2–O3", "group": "O(Si)", "length_ang": 1.658, "bond_order": 0.69, "charge": -1.01, "hydrogen_bonds_accepted": 0, "angle_from_the_leaving_atom": 120}, {"atoms": "Si2–O5", "group": "O(Si)", "length_ang": 1.66, "bond_order": 0.69, "charge": -1.02, "hydrogen_bonds_accepted": 0, "angle_from_the_leaving_atom": 118}, {"atoms": "Si2–O12", "group": "O(P)", "length_ang": 1.799, "bond_order": 0.48, "charge": -0.98, "hydrogen_bonds_accepted": 0, "angle_from_the_leaving_atom": 89}]}, {"point": "saddle 2", "what": "Between the two ends of its descents, Si2–O7 breaks and H27 moves from O12 to O7.", "unstable_mode_per_cm": "581i", "that_mode_mostly_changes": ["O12–H27", "O7–H27"], "free_energy_at_25_C_kJ_per_mol": {"ωB97M-V": 42.5, "PBE0-D3(BJ)": 40.9, "r²SCAN-D4": 36.2, "LC-ωPBE-D3(BJ)": 35.5, "ωB97M-V in C-PCM": 42.4}, "energy_without_thermal_terms_by_ωB97M-V_kJ_per_mol": -19.9, "centre": "Si2", "centre's_charge": 1.91, "centre's_neighbours": [{"atoms": "Si2–O7", "group": "OH(Si), which leaves", "length_ang": 1.894, "bond_order": 0.4, "charge": -0.9, "hydrogen_bonds_accepted": 0}, {"atoms": "Si2–F1", "group": "F", "length_ang": 1.699, "bond_order": 0.51, "charge": -0.61, "hydrogen_bonds_accepted": 1, "angle_from_the_leaving_atom": 178}, {"atoms": "Si2–O3", "group": "O(Si)", "length_ang": 1.643, "bond_order": 0.71, "charge": -1.01, "hydrogen_bonds_accepted": 0, "angle_from_the_leaving_atom": 90}, {"atoms": "Si2–O5", "group": "O(Si)", "length_ang": 1.646, "bond_order": 0.69, "charge": -1.0, "hydrogen_bonds_accepted": 0, "angle_from_the_leaving_atom": 87}, {"atoms": "Si2–O9", "group": "O(P)", "length_ang": 1.676, "bond_order": 0.65, "charge": -0.98, "hydrogen_bonds_accepted": 0, "angle_from_the_leaving_atom": 88}], "other_changing_bonds": [{"atoms": "O7–H27", "length_ang": 1.168, "bond_order": 0.45}, {"atoms": "O12–H27", "length_ang": 1.247, "bond_order": 0.38}]}, {"point": "the products' complex", "molecules": "Si₃H₇PO₆F⁻ + SiH₄O + 3 H₂O", "free_energy_at_25_C_kJ_per_mol": {"ωB97M-V": 21.7, "PBE0-D3(BJ)": 19.3, "r²SCAN-D4": 17.9, "LC-ωPBE-D3(BJ)": 16.8, "ωB97M-V in C-PCM": 22.1}, "energy_without_thermal_terms_by_ωB97M-V_kJ_per_mol": -37.7, "centre": "Si2", "centre's_charge": 2.01, "centre's_neighbours": [{"atoms": "Si2–O7", "group": "OH(Si), which leaves", "length_ang": 4.11, "bond_order": 0, "charge": -0.94, "hydrogen_bonds_accepted": 0}, {"atoms": "Si2–F1", "group": "F", "length_ang": 1.605, "bond_order": 0.63, "charge": -0.58, "hydrogen_bonds_accepted": 0}, {"atoms": "Si2–O3", "group": "O(Si)", "length_ang": 1.598, "bond_order": 0.76, "charge": -1.01, "hydrogen_bonds_accepted": 0}, {"atoms": "Si2–O5", "group": "O(Si)", "length_ang": 1.601, "bond_order": 0.76, "charge": -1.01, "hydrogen_bonds_accepted": 0}, {"atoms": "Si2–O9", "group": "O(P)", "length_ang": 1.616, "bond_order": 0.73, "charge": -0.99, "hydrogen_bonds_accepted": 0}]}], "barrier": {"at_25_C_kJ_per_mol": {"ωB97M-V": 42.5, "PBE0-D3(BJ)": 40.9, "r²SCAN-D4": 36.2, "LC-ωPBE-D3(BJ)": 35.5, "ωB97M-V in C-PCM": 42.4}, "range_over_the_methods_kJ_per_mol": 7.0, "that_range_as_percent_of_ωB97M-V's_barrier": 16, "by_ωB97M-V_it_runs": "from the separate reactants to saddle 2", "its_parts_by_ωB97M-V_kJ_per_mol": {"energy_in_a_vacuum": -115.3, "the_continuum": 95.4, "zero_point_energy": -0.2, "thermal_enthalpy": -2.3, "minus_T_times_entropy": 64.9}, "the_same_rise_by_the_structures'_B3LYP-D4_kJ_per_mol": 48.9}, "rates": [{"celsius": 25, "barrier_by_ωB97M-V_kJ_per_mol": 42.5, "log10_of_the_rate_per_second_with_1_mol_per_L_of_etchant": {"ωB97M-V": 5.3, "PBE0-D3(BJ)": 5.6, "r²SCAN-D4": 6.5, "LC-ωPBE-D3(BJ)": 6.6, "ωB97M-V in C-PCM": 5.4}, "log10_of_the_dilute_rate_constant_from_the_separate_reactants_by_ωB97M-V_L_per_mol_s": 5.3}, {"celsius": 80, "barrier_by_ωB97M-V_kJ_per_mol": 54.1, "log10_of_the_rate_per_second_with_1_mol_per_L_of_etchant": {"ωB97M-V": 4.9, "PBE0-D3(BJ)": 5.1, "r²SCAN-D4": 5.8, "LC-ωPBE-D3(BJ)": 5.9, "ωB97M-V in C-PCM": 4.9}}, {"celsius": 160, "barrier_by_ωB97M-V_kJ_per_mol": 70.7, "log10_of_the_rate_per_second_with_1_mol_per_L_of_etchant": {"ωB97M-V": 4.4, "PBE0-D3(BJ)": 4.6, "r²SCAN-D4": 5.2, "LC-ωPBE-D3(BJ)": 5.3, "ωB97M-V in C-PCM": 4.4}}], "another_path": {"mechanism": "associative: the centre takes a new group, and the bond breaks afterwards", "points": ["the reactants' complex", "saddle 1", "intermediate 1", {"point": "saddle 3", "what": "Between the two ends of its descents, H26 moves from O11 to O16 and H33 moves from O16 to O7.", "unstable_mode_per_cm": "549i", "that_mode_mostly_changes": ["O16–H33", "O7–H33"], "free_energy_at_25_C_kJ_per_mol": {"ωB97M-V": 51.9, "PBE0-D3(BJ)": 47.8, "r²SCAN-D4": 40.8, "LC-ωPBE-D3(BJ)": 46.0, "ωB97M-V in C-PCM": 53.6}, "energy_without_thermal_terms_by_ωB97M-V_kJ_per_mol": -15.3, "centre": "Si2", "centre's_charge": 1.91, "centre's_neighbours": [{"atoms": "Si2–O7", "group": "OH(Si), which leaves", "length_ang": 1.874, "bond_order": 0.42, "charge": -0.9, "hydrogen_bonds_accepted": 0}, {"atoms": "Si2–F1", "group": "F", "length_ang": 1.721, "bond_order": 0.49, "charge": -0.6, "hydrogen_bonds_accepted": 1, "angle_from_the_leaving_atom": 177}, {"atoms": "Si2–O3", "group": "O(Si)", "length_ang": 1.652, "bond_order": 0.69, "charge": -1.0, "hydrogen_bonds_accepted": 0, "angle_from_the_leaving_atom": 86}, {"atoms": "Si2–O5", "group": "O(Si)", "length_ang": 1.645, "bond_order": 0.71, "charge": -1.01, "hydrogen_bonds_accepted": 0, "angle_from_the_leaving_atom": 91}, {"atoms": "Si2–O13", "group": "O(P)", "length_ang": 1.661, "bond_order": 0.66, "charge": -0.98, "hydrogen_bonds_accepted": 0, "angle_from_the_leaving_atom": 89}], "other_changing_bonds": [{"atoms": "O7–H33", "length_ang": 1.191, "bond_order": 0.43}, {"atoms": "O11–H26", "length_ang": 1.513, "bond_order": 0.2}, {"atoms": "O16–H26", "length_ang": 1.032, "bond_order": 0.64}, {"atoms": "O16–H33", "length_ang": 1.225, "bond_order": 0.4}]}, {"point": "intermediate 2", "what": "an adduct", "molecules": "Si₄H₁₁PO₇F⁻ + 3 H₂O", "free_energy_at_25_C_kJ_per_mol": {"ωB97M-V": 49.4, "PBE0-D3(BJ)": 50.3, "r²SCAN-D4": 45.7, "LC-ωPBE-D3(BJ)": 45.7, "ωB97M-V in C-PCM": 53.2}, "energy_without_thermal_terms_by_ωB97M-V_kJ_per_mol": -25.3, "centre": "Si2", "centre's_charge": 1.92, "centre's_neighbours": [{"atoms": "Si2–O7", "group": "OH(Si), which leaves", "length_ang": 1.988, "bond_order": 0.33, "charge": -0.85, "hydrogen_bonds_accepted": 0}, {"atoms": "Si2–F1", "group": "F", "length_ang": 1.694, "bond_order": 0.51, "charge": -0.6, "hydrogen_bonds_accepted": 1, "angle_from_the_leaving_atom": 176}, {"atoms": "Si2–O3", "group": "O(Si)", "length_ang": 1.645, "bond_order": 0.69, "charge": -1.0, "hydrogen_bonds_accepted": 0, "angle_from_the_leaving_atom": 83}, {"atoms": "Si2–O5", "group": "O(Si)", "length_ang": 1.632, "bond_order": 0.72, "charge": -1.01, "hydrogen_bonds_accepted": 0, "angle_from_the_leaving_atom": 89}, {"atoms": "Si2–O13", "group": "O(P)", "length_ang": 1.643, "bond_order": 0.69, "charge": -0.98, "hydrogen_bonds_accepted": 0, "angle_from_the_leaving_atom": 88}]}, {"point": "saddle 4", "what": "Between the two ends of its descents, Si2–O7 breaks.", "unstable_mode_per_cm": "89i", "that_mode_mostly_changes": ["Si2–O7"], "free_energy_at_25_C_kJ_per_mol": {"ωB97M-V": 49.3, "PBE0-D3(BJ)": 51.4, "r²SCAN-D4": 47.1, "LC-ωPBE-D3(BJ)": 47.3, "ωB97M-V in C-PCM": 52.0}, "energy_without_thermal_terms_by_ωB97M-V_kJ_per_mol": -25.1, "note": "By ωB97M-V, with the thermal terms, it lies under a neighbouring minimum, and so is no barrier from that side.", "centre": "Si2", "centre's_charge": 1.94, "centre's_neighbours": [{"atoms": "Si2–O7", "group": "OH(Si), which leaves", "length_ang": 2.154, "bond_order": 0.25, "charge": -0.86, "hydrogen_bonds_accepted": 0}, {"atoms": "Si2–F1", "group": "F", "length_ang": 1.672, "bond_order": 0.54, "charge": -0.6, "hydrogen_bonds_accepted": 1, "angle_from_the_leaving_atom": 177}, {"atoms": "Si2–O3", "group": "O(Si)", "length_ang": 1.632, "bond_order": 0.7, "charge": -1.0, "hydrogen_bonds_accepted": 0, "angle_from_the_leaving_atom": 81}, {"atoms": "Si2–O5", "group": "O(Si)", "length_ang": 1.622, "bond_order": 0.74, "charge": -1.01, "hydrogen_bonds_accepted": 0, "angle_from_the_leaving_atom": 85}, {"atoms": "Si2–O13", "group": "O(P)", "length_ang": 1.631, "bond_order": 0.71, "charge": -0.98, "hydrogen_bonds_accepted": 0, "angle_from_the_leaving_atom": 85}]}, "the products' complex"], "barrier_at_25_C_kJ_per_mol": {"ωB97M-V": 51.9, "PBE0-D3(BJ)": 51.4, "r²SCAN-D4": 47.1, "LC-ωPBE-D3(BJ)": 47.3, "ωB97M-V in C-PCM": 53.6}}, "net_reaction": {"about": "That bond's reaction with the neutral reagent, between separate molecules in the continuum with no explicit water, each at 1 mol/L but for water, which is pure. Against eight measured equilibria, ωB97M-V's net reactions are 28 kJ/mol (109%) too favourable for the four in which HF replaces a borate's OH, and 6 (47%) off on average for the rest.", "smiles": "F[Si](O[SiH3])(O[SiH3])O[SiH3] + O=P(O)(O)O >> O=P(O)(O)O[Si](F)(O[SiH3])O[SiH3] + O[SiH3]", "free_energy_at_25_C_kJ_per_mol": {"ωB97M-V": 15.3, "PBE0-D3(BJ)": 15.4, "r²SCAN-D4": 16.6, "LC-ωPBE-D3(BJ)": 13.8, "CCSD(T)": 17.0, "ωB97M-V in C-PCM": 20.5}, "energy_without_thermal_terms_by_ωB97M-V_kJ_per_mol": 4.8}, "other_saddles_or_held_points": {"about": "These are the structures' own B3LYP-D4 energies, with no thermal terms, above the reactants' complex. None is on the paths above.", "list": [{"between": ["intermediate 1", "an adduct"], "is_a_saddle": true, "energy_kJ_per_mol": 21.9, "changing_bonds_ang": ["O–H 1.21", "O–H 1.51", "O–H 1.21", "O–H 1.03"]}]}, "starts_in_the_search": 9745, "series": ["Si–OSiH₃, with F or OSiH₃ on the centre, in which what changes is the number of OSiH₃ groups on the centre", "Si(OSiH₃)₂R–OSiH₃, in which what changes is the group R on the centre", "Si(OSiH₃)₂F–OSiH₃ with each etchant"], "structures_ang": {"the separate cluster": ["F -1.086 2.367 -0.563", "Si -0.433 0.937 -0.238", "O 0.934 1.213 0.558", "Si 2.558 0.988 0.772", "O -1.490 0.125 0.658", "Si -1.911 -0.629 2.069", "O -0.168 0.209 -1.644", "Si -0.313 -1.086 -2.662", "H 3.202 2.317 0.859", "H 2.765 0.236 2.030", "H 3.104 0.226 -0.376", "H -2.403 -1.984 1.737", "H -2.980 0.158 2.723", "H -0.724 -0.715 2.952", "H 1.004 -1.755 -2.765", "H -0.735 -0.583 -3.988", "H -1.322 -2.026 -2.122"], "the reactants' complex": ["F 2.113 2.248 -2.178", "Si 1.090 1.256 -1.427", "O 1.437 -0.236 -1.885", "Si 1.340 -1.537 -2.900", "O -0.378 1.749 -1.834", "Si -1.956 1.568 -2.287", "O 1.383 1.424 0.158", "Si 1.492 2.595 1.341", "O -1.668 -2.418 1.629", "P -1.338 -2.246 0.162", "O 0.196 -2.641 -0.092", "O -1.419 -0.688 -0.206", "O -2.148 -3.012 -0.836", "O -0.188 -0.953 3.265", "O 1.839 -1.173 1.416", "O -1.378 1.040 1.818", "H 1.877 -1.125 -4.220", "H -0.067 -1.960 -3.060", "H 2.173 -2.625 -2.349", "H -2.152 0.269 -2.965", "H -2.836 1.697 -1.107", "H -2.250 2.666 -3.238", "H 1.449 1.911 2.647", "H 0.384 3.563 1.195", "H 2.787 3.294 1.176", "H 0.845 -2.119 0.465", "H -1.405 -0.057 0.571", "H -0.768 -1.585 2.747", "H -0.246 -1.212 4.196", "H 1.792 -0.314 0.958", "H 1.243 -1.066 2.194", "H -2.276 1.215 2.135", "H -0.967 0.470 2.510"], "saddle 1": ["F -3.382 0.729 -1.544", "Si -1.965 0.700 -0.706", "O -0.965 0.258 -1.924", "Si -0.615 -1.129 -2.761", "O -2.380 -0.428 0.384", "Si -1.790 -1.137 1.757", "O -1.918 2.262 -0.280", "Si -1.169 3.261 0.804", "O 1.669 -0.818 -0.601", "P 1.445 0.388 0.419", "O 2.194 0.154 1.702", "O 2.164 1.589 -0.343", "O -0.030 0.675 0.574", "O 2.228 -2.280 2.825", "O 0.844 2.343 -2.524", "O 1.586 -3.273 0.377", "H -0.583 -2.294 -1.850", "H -1.677 -1.347 -3.775", "H 0.678 -0.938 -3.447", "H -2.888 -2.032 2.210", "H -0.604 -1.973 1.495", "H -1.532 -0.154 2.830", "H -1.954 4.522 0.756", "H -1.233 2.730 2.182", "H 0.220 3.573 0.415", "H 0.426 3.214 -2.446", "H 1.676 1.923 -1.151", "H 0.676 -3.606 0.413", "H 3.138 -2.462 3.102", "H 0.112 1.699 -2.439", "H 2.244 -1.356 2.453", "H 1.814 -3.047 1.316", "H 1.573 -1.745 -0.224"], "intermediate 1": ["F -0.135 0.530 3.000", "Si 0.305 0.074 1.380", "O 1.403 1.315 1.324", "Si 1.886 2.498 2.360", "O 0.712 -1.438 1.931", "Si 1.066 -2.877 1.214", "O -1.278 0.339 0.890", "Si -2.561 0.908 1.781", "O 1.669 -1.122 -2.472", "P 1.854 -0.072 -1.304", "O 1.569 1.357 -1.924", "O 0.721 -0.402 -0.304", "O 3.245 -0.101 -0.787", "O -0.784 1.641 -3.036", "O -0.612 -2.351 -2.629", "O -2.073 -0.302 -1.645", "H 2.925 3.285 1.653", "H 2.475 1.933 3.599", "H 0.764 3.401 2.717", "H -0.013 -3.304 0.289", "H 1.181 -3.876 2.304", "H 2.350 -2.831 0.476", "H -2.298 2.264 2.314", "H -3.694 0.980 0.826", "H -2.926 -0.016 2.879", "H 0.656 1.479 -2.343", "H -1.765 -0.113 -0.724", "H -1.350 0.976 -2.568", "H -1.178 2.503 -2.833", "H 0.774 -1.600 -2.523", "H -0.614 -3.074 -1.981", "H -3.041 -0.331 -1.607", "H -1.233 -1.673 -2.258"], "saddle 2": ["F -1.112 -2.678 0.121", "Si -0.799 -1.044 -0.223", "O -2.376 -0.627 -0.021", "Si -3.310 0.726 -0.139", "O -0.186 -1.379 -1.713", "Si 0.066 -2.703 -2.666", "O -0.373 0.766 -0.581", "Si 0.216 1.379 -2.022", "O 0.211 -0.962 1.112", "P 0.563 0.089 2.245", "O 2.116 -0.058 2.461", "O 0.251 1.468 1.621", "O -0.149 -0.236 3.510", "O 2.323 3.137 0.803", "O -1.630 -2.636 3.068", "O 3.524 0.727 0.411", "H -2.917 1.734 0.872", "H -3.219 1.321 -1.494", "H -4.707 0.301 0.112", "H 0.657 -2.209 -3.930", "H 1.006 -3.644 -2.012", "H -1.213 -3.395 -2.952", "H 1.564 0.849 -2.326", "H -0.727 1.088 -3.120", "H 0.307 2.844 -1.816", "H 2.683 0.196 1.657", "H -0.082 1.257 0.438", "H 1.986 3.655 0.057", "H 1.540 2.657 1.156", "H -1.467 -2.771 2.118", "H -1.134 -1.815 3.277", "H 3.168 1.651 0.385", "H 3.219 0.311 -0.410"], "the products' complex": ["F -2.651 0.306 -1.007", "Si -1.404 0.193 -0.003", "O -0.911 -1.326 -0.022", "Si -0.432 -2.777 0.600", "O -1.906 0.645 1.448", "Si -2.242 1.728 2.648", "O 1.191 1.857 2.715", "Si 1.492 0.319 3.214", "O -0.294 1.206 -0.599", "P 1.287 1.481 -0.803", "O 1.699 2.510 0.210", "O 1.972 0.113 -0.391", "O 1.481 1.794 -2.255", "O -0.518 1.067 -3.918", "O -0.619 -1.595 -3.389", "O 1.712 -1.874 -2.052", "H 1.016 -2.747 0.892", "H -0.730 -3.816 -0.411", "H -1.192 -3.046 1.844", "H -3.715 1.791 2.801", "H -1.718 3.064 2.288", "H -1.632 1.241 3.904", "H 1.336 0.308 4.688", "H 0.532 -0.653 2.631", "H 2.867 -0.120 2.858", "H 1.385 2.113 1.767", "H 1.873 -0.646 -1.058", "H -1.307 1.560 -3.646", "H 0.201 1.373 -3.304", "H -0.671 -0.620 -3.568", "H -1.364 -1.792 -2.803", "H 0.857 -1.790 -2.555", "H 2.407 -1.867 -2.727"], "saddle 3": ["F 0.753 1.740 -0.148", "Si -0.314 0.428 -0.466", "O -0.578 0.978 -2.002", "Si -0.144 2.285 -2.910", "O -1.288 0.869 0.784", "Si -2.683 0.376 1.505", "O -1.473 -0.973 -0.918", "Si -2.437 -0.998 -2.288", "O 1.300 -0.639 2.317", "P 1.699 -1.410 0.980", "O 1.172 -2.818 1.125", "O 3.163 -1.271 0.678", "O 0.875 -0.695 -0.178", "O 4.532 0.962 1.292", "O 2.119 1.871 2.237", "O -1.205 -3.063 0.264", "H -0.574 3.547 -2.262", "H -0.837 2.141 -4.211", "H 1.321 2.312 -3.132", "H -3.820 0.423 0.555", "H -2.944 1.309 2.625", "H -2.548 -1.002 2.037", "H -1.645 -1.164 -3.525", "H -3.301 -2.192 -2.112", "H -3.286 0.208 -2.361", "H -0.250 -3.027 0.653", "H 5.174 0.736 1.981", "H 1.643 2.042 1.400", "H 4.076 0.107 1.068", "H 3.048 1.685 1.952", "H 1.619 0.316 2.364", "H -1.813 -3.082 1.021", "H -1.356 -1.999 -0.325"], "intermediate 2": ["F -0.143 2.104 1.027", "Si -0.606 0.581 0.450", "O -0.313 0.972 -1.120", "Si -0.094 2.346 -2.011", "O -2.120 0.689 1.052", "Si -3.584 -0.064 0.992", "O -1.096 -1.175 -0.344", "Si -1.148 -1.484 -2.001", "O 2.828 -0.325 2.231", "P 1.819 -1.086 1.418", "O 1.471 -2.478 1.865", "O 2.270 -1.172 -0.109", "O 0.477 -0.218 1.393", "O 3.476 1.049 -0.890", "O 2.682 2.287 1.418", "O -0.985 -3.151 1.219", "H -1.164 3.329 -1.716", "H -0.159 1.942 -3.433", "H 1.229 2.947 -1.724", "H -3.515 -1.397 1.637", "H -4.040 -0.215 -0.410", "H -4.539 0.792 1.733", "H 0.188 -1.375 -2.619", "H -1.624 -2.884 -2.100", "H -2.119 -0.581 -2.648", "H -0.055 -2.975 1.557", "H 2.714 -0.340 -0.458", "H 3.204 1.639 -0.141", "H 3.136 1.472 -1.692", "H 1.718 2.397 1.321", "H 2.772 1.390 1.829", "H -1.576 -3.022 1.977", "H -1.104 -1.995 0.298"], "saddle 4": ["F -0.121 2.147 1.116", "Si -0.595 0.660 0.517", "O -0.292 0.993 -1.051", "Si -0.088 2.315 -2.022", "O -2.119 0.726 1.070", "Si -3.568 -0.057 0.972", "O -1.178 -1.221 -0.357", "Si -1.197 -1.506 -2.005", "O 2.806 -0.299 2.221", "P 1.806 -1.074 1.411", "O 1.482 -2.473 1.850", "O 2.242 -1.136 -0.120", "O 0.441 -0.234 1.406", "O 3.481 1.066 -0.889", "O 2.748 2.312 1.433", "O -0.973 -3.228 1.233", "H -1.188 3.282 -1.799", "H -0.113 1.828 -3.419", "H 1.213 2.964 -1.739", "H -3.485 -1.400 1.590", "H -4.013 -0.172 -0.435", "H -4.539 0.769 1.727", "H 0.155 -1.411 -2.596", "H -1.707 -2.888 -2.179", "H -2.118 -0.552 -2.657", "H -0.048 -3.013 1.550", "H 2.696 -0.305 -0.462", "H 3.227 1.662 -0.138", "H 3.153 1.501 -1.690", "H 1.791 2.475 1.362", "H 2.799 1.404 1.830", "H -1.551 -3.110 2.002", "H -1.146 -2.028 0.270"]}, "run_times": ["search by a learned potential (OrbMol-v2) plus a model of solvation (33 atoms): 795 s on 32 vCPUs (AMD EPYC).", "convergence of saddles, with the descents to their ends, by B3LYP-D4 in C-PCM water, in PySCF, 5 runs (33 atoms): 905 to 1,436 s each on 16 vCPUs (AMD EPYC, Intel Xeon).", "relaxation of the lowest candidates by B3LYP-D4 in C-PCM water, in PySCF, 5 runs (33 atoms): 73 to 1,074 s each on 16 vCPUs (AMD EPYC).", "vibrations by B3LYP-D4 in C-PCM water, in PySCF, 8 runs (33 atoms): 1,364 to 1,734 s each on 32 vCPUs (AMD EPYC, Intel Xeon).", "search by a learned potential (OrbMol-v2) plus a model of solvation, 3 runs (16 to 19 atoms): 192 to 438 s each on 16 vCPUs (AMD EPYC).", "relaxation of the lowest candidates by B3LYP-D4 in C-PCM water, in PySCF, 2 runs (17 to 19 atoms): 213 to 430 s each on 8 vCPUs (AMD EPYC).", "vibrations by B3LYP-D4 in C-PCM water, in PySCF, 3 runs (16 to 19 atoms): 207 to 484 s each on 16 vCPUs (AMD EPYC).", "relaxation of the lowest candidates by B3LYP-D4 in C-PCM water, in PySCF, 3 runs (6 to 16 atoms): 17 to 199 s each on 4 vCPUs (AMD EPYC).", "search by a learned potential (OrbMol-v2) plus a model of solvation, 2 runs (6 to 8 atoms): 18 to 161 s each on 4 vCPUs (AMD EPYC).", "vibrations by B3LYP-D4 in C-PCM water, in PySCF, 2 runs (6 to 8 atoms): 21 to 79 s each on 4 vCPUs (AMD EPYC).", "def2-TZVPD single points in PySCF, in four functionals in SMD water, and in ωB97M-V also in C-PCM and a vacuum, 8 runs (33 atoms): 982 to 1,617 s each on 8 vCPUs (AMD EPYC, Intel Xeon).", "def2-TZVPD single points in PySCF, in four functionals in SMD water, and in ωB97M-V also in C-PCM and a vacuum, 5 runs (6 to 19 atoms): 39 to 495 s each on 4 vCPUs (AMD EPYC)."]}